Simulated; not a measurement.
{"formula": "Zr4FeN2", "space_group": "Cmcm", "property": "magnetic ground state among collinear orders", "method": {"name": "r²SCAN", "program": "dft", "known_error": "On metals of V to Ni other than oxides and halides in our tests, it told rightly whether a magnet has a net moment or is an antiferromagnet in 82 of 96, made strong magnets' net moments 14% too large on average, and gave moments to 13 of 22 that have no magnetic order. Its competing phases and elements may have used any of our builds. Put on one zero, their energies agreed within 0.13 meV per atom in nine of ten, but about one magnetic run in fifty ended in another state."}, "notes": ["The moments are spins alone, and a site's is that within a sphere whose radius is about 0.4 of its atom's shortest bond.", "A label such as Zr2 counts that element's sites, in the structure's order.", "Plain r²SCAN's moments in the antiferromagnetic metals that we tested were about right where the measured ones are large, but 1 to 2 μB too high where those are about 2 μB or less. Plain r²SCAN also gives moments, small or large, to many metals that have no magnetic order."], "caution": "Some of these results are doubtful; see the notes after them.", "values": {"magnetic_order": "antiferromagnetic", "kind_of_order_is_decided_in_this_method": true, "net_moment_μB_per_formula_unit": 0.0, "site_moments_μB": {"Zr2": [0.12, -0.12], "Zr3": [0.11, -0.11], "Fe": [1.82, -1.82]}, "list_of_orders": [{"order": "the ground state's order (spins opposed in none of the Fe–Fe pairs at 3.29 Å, all at 5.76 Å and all at 6.31 Å)", "energy_meV_per_magnetic_atom": -19.1}, {"order": "spins opposed in none of the Fe–Fe pairs at 3.29 Å, all at 5.76 Å and half at 6.31 Å", "energy_meV_per_magnetic_atom": -9.6}, {"order": "parallel spins", "energy_meV_per_magnetic_atom": 0}, {"order": "spins opposed in none of the Fe–Fe pairs at 3.29 Å, none at 5.76 Å and half at 6.31 Å", "energy_meV_per_magnetic_atom": 5.4}, {"order": "spins opposed in all of the Fe–Fe pairs at 3.29 Å, half at 5.76 Å and all at 6.31 Å", "energy_meV_per_magnetic_atom": 34}]}, "structure": {"cell": {"a": 3.3, "b": 11.034, "c": 11.639}, "sites": [["Zr", "4a", 0, 0, 0], ["Zr", "4c", 0, 0.4321, 0.25], ["Zr", "8f", 0, 0.2691, 0.6113], ["Fe", "4c", 0, 0.1088, 0.25], ["N", "8f", 0, 0.3668, 0.0582]], "relaxed_in": "r²SCAN", "starting_structure": "a calculated one from the Alexandria database"}, "ground_state": {"method": "r²SCAN", "program": "dft", "energy_above_hull_meV_per_atom": 46}, "notes_on_the_results": {"notes": ["By their coarse meshes of k-points, the list's energies can be several meV off.", "Spins are parallel out to 3.30 Å, and opposed in all of the Fe–Fe pairs at 5.76 Å and in all at 6.30 Å. The spins form (010) layers 2.4 to 3.1 Å apart, two up and two down.", "This is the lowest state found from 16 collinear starts. The list's distances and energies, per Fe, are from rougher runs with fewer k-points, on the structure relaxed from parallel spins. With the two compared states relaxed and with the full k-points, this state lies 21 meV per Fe below parallel spins. The list leaves out further states, from +5.5 up."]}}